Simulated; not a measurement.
{"formula": "Fe4Rh", "space_group": "I4/m", "property": "plasma frequency and Fermi velocity", "method": {"name": "r²SCAN", "program": "Our DFT code and BoltzTraP2 26.3.1", "known_error": "In our tests on 28 metals, its plasma frequencies missed the measured ones by 13% in the median and were mostly too high, most of all in the magnets Fe and FeSn, at 1.7 and 2.6 times the measured."}, "notes": ["BoltzTraP2 interpolated the bands from 527 irreducible k-points. The sums over the Fermi surface are at 300 K, without spin–orbit coupling. The plasma frequency is Drude's, unscreened. All electrons are taken to have one mean free path λ, which isn't calculated. Correlations that make electrons heavier are left out.", "These are the figures of the magnetic order that is given, and can change much with that order.", "The remaining notes are on the crystal's structure and ground state.", "r²SCAN puts the magnetic metals Cr, Fe and Co too low in energy beside many of their compounds, so one that has been made can seem unstable, most of all where that element is among its competing phases.", "r²SCAN can give a metal moments that are too large, or that the real one lacks, and can choose the wrong order."], "caution": "The crystal's structure or ground state is in some doubt; see the notes after the results.", "values": {"plasma_frequency_eV": 5.49, "rms_fermi_velocity_1e5_m_per_s": 5.69, "resistivity_times_mean_free_path_1e-16_ohm_m2": 11.5, "lowest_plasma_frequency_eV": 5.42, "highest_plasma_frequency_eV": 5.52, "resistivity_times_mean_free_path_along_best_axis_1e-16_ohm_m2": 10.3, "resistivity_times_mean_free_path_along_worst_axis_1e-16_ohm_m2": 12.3, "spin_polarisation_of_current_percent": 56}, "structure": {"cell": {"a": 6.52, "c": 2.912}, "sites": [["Fe", "8h", 0.1953, 0.3984, 0], ["Rh", "2a", 0, 0, 0]], "relaxed_in": "r²SCAN", "starting_structure": "a calculated one from the Alexandria database"}, "ground_state": {"method": "r²SCAN", "program": "our DFT code", "energy_above_hull_meV_per_atom": 7, "magnetic_order": "ferromagnetic"}, "repeats": [{"of": "a sum over the Fermi surface", "report": ["Fermi surface at 300 K, on the structure that our DFT code relaxed, by BoltzTraP2 on VASP's bands in r²SCAN without spin–orbit coupling.", "The plasma frequency is 5.51 eV in the ab plane and 5.41 along c, with a root mean square of 5.48. The root-mean-square velocity is 5.68 × 10⁵ m/s.", "With one mean free path for all electrons, the resistivity times that path is 12.3 × 10⁻¹⁶ Ω m² in the ab plane and 10.3 along c, with a harmonic mean of 11.6.", "The mean plasma frequency is 4.85 eV for the majority spin and 2.55 eV for the minority spin, which add in squares. In this sum the two have 0.13 and 0.31 states per eV and atom, with root-mean-square velocities of 9.16 and 3.16 × 10⁵ m/s. With one relaxation time, the current's spin polarisation is 57%, in favour of the majority spin.", "Each run chooses its own uniform k-mesh, which here has 3,993 points, so part of any difference from another run may be the mesh's."], "run_times": {"this_calculation": ["BoltzTraP2, band interpolation and Boltzmann transport, 2 runs (5 atoms, 10 bands): 17 s (181 irreducible k-points) and 21 s (527 irreducible k-points) on 4 vCPUs (Intel Xeon)."]}}], "notes_on_the_results": {"notes": ["The plasma frequency is 5.52 eV in the ab plane and 5.42 along c, with a root mean square of 5.49.", "The resistivity times λ is 12.3 × 10⁻¹⁶ Ω m² in the ab plane and 10.3 along c, with a harmonic mean of 11.5.", "The mean plasma frequency is 4.85 eV for the majority spin and 2.57 eV for the minority spin, which add in squares. In these sums the two spins have 0.13 and 0.31 states per eV and atom, with root-mean-square velocities of 9.18 and 3.18 × 10⁵ m/s. With one relaxation time, the current's spin polarisation is 56%, in favour of the majority spin.", "The remaining notes are on the crystal's structure and ground state.", "The ground state leaves out spin–orbit coupling, which is strong on Rh, and can change or remove the moments, and with them the order and any gap."]}, "run_times": {"this_property": ["Our DFT code, r²SCAN single point with band energies, 3 runs (5 atoms, 1,536 k-points, spin-polarised): from 13 s (bands at 181 k-points) to 14 s (bands at 320 k-points) on 16 vCPUs (AMD EPYC), summing to 40 s.", "BoltzTraP2, band interpolation and Boltzmann transport, 2 runs (5 atoms, 10 bands): 21 s (527 irreducible k-points) and 22 s (181 irreducible k-points) on 4 vCPUs (Intel Xeon).", "Together these used 14 vCPU-minutes."]}}